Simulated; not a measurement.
{"formula": "Bi2SbTe3", "space_group": "P-3m1", "property": "core-level shift in X-ray photoemission", "of": {"line": "Sb 3d", "reference": "antimony, in space group 166"}, "method": {"name": "r²SCAN without spin–orbit coupling, with a core electron lifted to the Fermi level on one atom in a supercell of 108 atoms, and the valence electrons relaxed (ΔSCF). Our own script subtracts the reference crystal's result", "program": "VASP 6.6.1", "known_error": "In our tests on 43 lines of metals it missed the measured shifts by 0.3 eV on average, and Pd's and Pt's in intermetallics were about 0.6 too high."}, "notes": ["A positive shift is a higher binding energy than the reference's. The initial-state part is from the level's depth in the ground state, and the screening part is positive where the hole is screened less well than in the reference. Satellites, vibrations and surfaces are left out.", "The level's depth is from the crystal's own cell, and the screening part from two runs of the supercell with the same settings, with the hole and without. There the hole's atom is a species of its own, and the others may have softer PAW files.", "The reference was calculated at its measured structure."], "caution": "The crystal's structure or ground state is in some doubt; see the notes after the results.", "structure": {"cell": {"a": 4.382, "c": 24.654}, "sites": [["Bi", "2c", 0, 0, 0.1299], ["Bi", "2d", "1/3", "2/3", 0.2955], ["Sb", "2d", "1/3", "2/3", 0.5304], ["Te", "2c", 0, 0, 0.3656], ["Te", "2d", "1/3", "2/3", 0.0603], ["Te", "2d", "1/3", "2/3", 0.7871]], "relaxed_in": "r²SCAN+rVV10", "starting_structure": "a calculated one from the Open Quantum Materials Database"}, "values": {"binding_energy_from_the_fermi_level_eV": 528.2, "binding_energy_shift_eV": 0.0, "initial_state_part_eV": -0.22, "screening_part_eV": 0.22, "counted_from": "the Fermi level", "reference_counted_from": "the Fermi level"}, "ground_state": {"method": "r²SCAN+rVV10", "program": "our DFT code", "energy_above_hull_meV_per_atom": 7, "magnetic_order": "none"}, "notes_on_the_results": {"notes": ["The remaining notes are on the crystal's structure and ground state.", "The ground state's bands, in r²SCAN+rVV10, touch or overlap only slightly, and that functional can close a real gap.", "Spin–orbit coupling takes the ground state's density of states at the Fermi level from 0.02 to 0.08 per eV per atom."]}, "run_times": {"this_property": ["VASP, r²SCAN ground state with its core levels, 2 runs: 48 s (2 atoms, 3,584 k-points) and 3.3 min (12 atoms, 242 k-points) on 16 vCPUs (AMD EPYC).", "VASP, r²SCAN ΔSCF core-level binding energy from a ground state and a core-hole run, 2 runs: 2.2 min (32 atoms, 3×3×3 k-mesh) and 41 min (108 atoms, 9 k-points) on 16 vCPUs (AMD EPYC).", "Together these used 13 vCPU-hours.", "Its runs, timed or not, include those on its reference."]}}